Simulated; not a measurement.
{"formula": "PuZrF6", "space_group": "R-3m", "property": "orbital make-up of the electronic states", "method": {"name": "r²SCAN+U (U = 1 eV on Pu), with Löwdin's projections of the states", "program": "dft", "known_error": "We haven't tested it with a U on an f shell, and without a U another choice of orbitals often changes a share by 10 to 60% of itself, and typically moves a centre by 0.1 eV, or by 0.3 for an early metal's d and 0.7 for a metal's p."}, "notes": ["The DFT code projects the states on free atoms' orbitals, made orthogonal by Löwdin's method, and our own script averages over energy, so counts and shares are approximate.", "A shell's centre is the mean energy of the middle 80% of its filled states, over all its element's atoms, and its marks are the means around their 10% and 90% points. Its count includes its share of the bonds, so a formally empty shell has one too.", "What a shell has below the lowest energy that is counted, as in the 2s bands of N, O and F, is left out, so its count can be short.", "Energies are from the valence-band top, and states are counted down to −12 eV. A shell may have gaps between its marks, so its centre is a mean and needn't be a level. Weight in a distant band can pull a mark far out, and the centre too.", "The U lowers the filled states of the shell that it acts on and raises the empty ones, so these figures depend on its size.", "In reality the 5f states of Pu are much changed by spin–orbit coupling and by correlation, which are left out, so their figures are only a rough guide.", "The shares of the highest filled and the lowest empty state are means over any states that are degenerate with them. Those within 0.3 eV can differ, since a flatter band nearby can outweigh that state.", "The rest of the states lies in shells that aren't named, such as most elements' outer s, or in no orbital, as between the atoms. At the lowest empty state it is so large that the named shells are a poor description. Most metals' empty p shells aren't projected on, so their neighbours' counts and shares take in part of that weight.", "The d shell of Pu is wide enough to take in part of the neighbours' states, so its weight in the filled states can be too high.", "The remaining notes are on the crystal's structure and ground state.", "With spin–orbit coupling a gap in r²SCAN+U is usually too narrow, so it needn't be nearer the real one than the gap without.", "r²SCAN+U can choose the wrong magnetic order, or give one to a crystal that really has none."], "caution": "The crystal's structure or ground state is in some doubt; see the notes after the results.", "structure": {"cell": {"a": 6.443, "c": 14.893}, "sites": [["Pu", "3a", 0, 0, 0], ["Zr", "3b", 0, 0, 0.5], ["F", "18h", 0.1488, 0.8512, 0.5783]], "relaxed_in": "r²SCAN+U (U = 1 eV on Pu)", "starting_structure": "a calculated one from the Alexandria database"}, "values": {"filled_shells": {"Pu 6d": {"electrons_per_atom": 0.6, "centre_eV": -8.72, "lower_mark_eV": -10.0, "upper_mark_eV": -7.9}, "Pu 5f": {"electrons_per_atom": 5.9, "centre_eV": -0.46, "lower_mark_eV": -1.1, "upper_mark_eV": 0.0}, "Zr 4d": {"electrons_per_atom": 1.5, "centre_eV": -9.23, "lower_mark_eV": -10.0, "upper_mark_eV": -4.6}, "F 2p": {"electrons_per_atom": 5.5, "centre_eV": -8.34, "lower_mark_eV": -9.6, "upper_mark_eV": -7.6}}, "shares_within_0.3_eV_of_the_valence_band_top_percent": {"Pu 5f": 94, "Zr 4d": 4, "F 2p": 1, "the rest": 1}, "shares_within_0.3_eV_of_the_conduction_band_bottom_percent": {"Zr 4d": 71, "Pu 6d": 11, "F 2p": 8, "Pu 5f": 4, "the rest": 5}, "shares_of_the_highest_filled_state_percent": {"Pu 5f": 97, "F 2p": 2, "the rest": 1}, "shares_of_the_lowest_empty_state_percent": {"Zr 4d": 20, "Pu 6d": 8, "F 2p": 1, "the rest": 71}, "other_spins_edge_below_the_valence_band_top_eV": 7.47, "other_spins_edge_above_the_conduction_band_bottom_eV": 0.3, "top_and_bottom_have_opposite_spins": false}, "ground_state": {"method": "r²SCAN+U", "program": "dft", "energy_above_hull_meV_per_atom": 162, "magnetic_order": "ferromagnetic"}, "notes_on_the_results": {"notes": ["The remaining notes are on the crystal's structure and ground state.", "The crystal's relaxation began in space group Fm-3m with 8 atoms in the primitive cell, and didn't keep that symmetry.", "The ground state's moments on plutonium are the spins alone, without the orbital moments that spin–orbit coupling brings. The real moments on plutonium, and their order, may be quite different, or they may vanish.", "The electrons with a U may settle in several states, and this is the lowest that a search found in this cell. An order of f orbitals can distort a crystal far more here than it really does."]}, "run_times": {"this_property": ["r²SCAN+U single point with density of states (8 atoms, 6×6×6 k-mesh, 11×11×11 k-mesh for the density of states, spin-polarised): 54 s on 16 vCPUs (Intel Xeon)."]}}